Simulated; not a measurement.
{"formula": "NbW3Mo2", "space_group": "Imma", "property": "relaxed structure and formation energy", "method": {"name": "r²SCAN", "program": "dft", "known_error": "On alloys and other crystals with few anions or none in our tests, it missed measured formation enthalpies by 0.05 eV per atom and volumes by 1.5% on average. Its competing phases and elements may have used any of our builds. Put on one zero, their energies agreed within 0.13 meV per atom in nine of ten, but about one magnetic run in fifty ended in another state."}, "notes": ["A learned potential took the relaxation's first steps, and DFT finished it. No distortion of lower symmetry was looked for, except any that an order of spins or orbitals brings, so the crystal may be unstable against one.", "The values with spin–orbit coupling rest on a further run, with no atom moved. All the others leave it out.", "The hull is built from a list of measured and predicted phases of these elements, in the same method. Most of those were relaxed by a learned potential and then loosely by DFT, which in a few left the potential's cell as it was.", "In our tests the cohesive energies of 22 transition metals missed by 0.4 eV per atom on average, and a compound carries its elements' errors in proportion.", "The states at the Fermi level are averaged over about 0.1 eV.", "A label such as W1 counts that element's sites, in the structure's order.", "The formation energy is relative to bcc Nb, bcc W and bcc Mo.", "Our list of phases has no other structure of this formula, so none was compared."], "values": {"formation_energy_eV_per_atom": -0.063, "energy_above_hull_meV_per_atom": 9, "cohesive_energy_eV_per_atom": 7.0, "band_gap_eV": 0.0, "states_at_fermi_level_per_eV_per_atom": 0.4, "unenhanced_sommerfeld_coefficient_mJ_per_K2_per_mol_of_atoms": 0.93, "density_g_per_cm3": 14.37, "volume_Å3_per_atom": 16.11, "magnetic_order": "none", "formation_energy_with_spin_orbit_eV_per_atom": -0.056, "band_gap_with_spin_orbit_eV": 0.0, "states_at_fermi_level_with_spin_orbit_per_eV_per_atom": 0.4, "dimensions_of_bonding": 3, "is_polar": false, "nearest_neighbours_Å": {"Mo–Mo": 2.7, "W–Mo": 2.73, "W–W": 2.74, "Nb–Mo": 2.77}, "neighbours": {"Nb": "6 Mo (4 at 2.77 and 2 at 2.79 Å), 6 W (2 at 2.78 and 4 at 3.18 Å) and 2 Nb at 3.19 Å", "W1": "8 W (2 at 2.74, 4 at 2.76 and 2 at 3.17 Å), 4 Mo (2 at 2.76 and 2 at 3.16 Å) and 2 Nb at 3.18 Å", "W2": "5 Mo (2 at 2.73, 1 at 2.74 and 2 at 3.18 Å), 7 W (4 at 2.74 to 2.78 and 3 at 3.15 to 3.20 Å) and 2 Nb at 2.78 and 3.18 Å", "Mo": "4 Mo (1 at 2.70, 2 at 3.21 and 1 at 3.24 Å), 7 W (4 at 2.73 to 2.76 and 3 at 3.16 to 3.18 Å) and 3 Nb (2 at 2.77 and 1 at 2.79 Å)"}, "lowest_mixture_of_other_formulas": [{"formula": "Nb2W3Mo4", "space_group": "P-3m1", "share_of_atoms": 0.75, "formation_energy_eV_per_atom": -0.096, "structure_is_from": "Alexandria"}, {"formula": "W", "share_of_atoms": 0.25}], "energy_above_that_mixture_meV_per_atom": 9}, "structure": {"cell": {"a": 4.487, "b": 9.555, "c": 9.017}, "sites": [["Nb", "4e", 0, 0.25, 0.1246], ["W", "4e", 0, 0.25, 0.6256], ["W", "8h", 0, 0.0827, 0.8729], ["Mo", "8h", 0, 0.0807, 0.377]], "relaxed_in": "r²SCAN", "before_relaxation": {"source": "a calculated one from the Alexandria database", "space_group": "Imma", "cell": {"a": 4.51, "b": 9.601, "c": 9.049}, "sites": [["Nb", "4e", 0, 0.25, 0.1246], ["W", "4e", 0, 0.25, 0.6255], ["W", "8h", 0, 0.0827, 0.8731], ["Mo", "8h", 0, 0.0807, 0.3768]]}}, "notes_on_the_results": {"notes": ["The relaxed crystal is itself among the listed phases, one from Alexandria.", "No lower state came from starting with parallel spins."]}, "run_times": {"relaxation_and_ground_state": ["The learned potential PET-MAD, first guess at the structure, which DFT may not use (12 atoms): 10 s on 4 vCPUs (Intel Xeon).", "r²SCAN single point, 5 runs (12 atoms): from 7 s (45 k-points, spin-polarised) to 63 s (540 k-points) on 4 vCPUs, summing to 1.9 min.", "r²SCAN relaxation (12 atoms, 192 k-points, 6 steps): 27 s on 4 vCPUs (Intel Xeon 6975P-C).", "r²SCAN relaxation (12 atoms, 540 k-points, 7 steps): 15 s on 16 vCPUs (AMD EPYC).", "r²SCAN single point with band energies (12 atoms, 288 k-points, bands at 192 k-points): 36 s on 4 vCPUs (Intel Xeon).", "r²SCAN single point with density of states (12 atoms, 135 k-points, 1,080-point k-mesh for the density of states): 28 s on 4 vCPUs (Intel Xeon 6975P-C).", "r²SCAN+SOC single point with density of states (12 atoms, 135 k-points, 1,080-point k-mesh for the density of states): 4 s on one H100 GPU.", "Together these used 18 vCPU-minutes and 4 s of an H100."]}}